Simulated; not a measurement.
{"formula": "SnTaNbO6", "space_group": "Cm", "property": "effective masses", "method": {"name": "r²SCAN without spin–orbit coupling or phonons, as the bare bands' conductivity masses, averaged over each edge's carriers at 300 K", "program": "The DFT code and BoltzTraP2 26.3.1", "known_error": "In our tests against HSE06 with spin–orbit coupling, r²SCAN's mean masses were 8% off for the electrons of 12 semiconductors and 13% off for the holes of nine, which were mostly too light."}, "notes": ["The layers lie in the ab plane.", "By the lengths of its bonds it only just counts as layered, so the mass within its layers needn't be that of separate sheets.", "A carrier's mass is the harmonic mean over directions.", "The distance to the next band is the least at one k-point, among the states within 0.1 eV of the edge.", "Coordinates of k are in the reciprocal axes of the conventional cell.", "The remaining notes are on the crystal's structure and ground state.", "The gap in r²SCAN is typically 20 to 30% too narrow, by our tests."], "values": {"electron_mass_mₑ": 1.2, "electron_masses_by_direction_mₑ": {"along b": 0.62, "at 12° from the normal to the bc plane": 1.4, "at 12° from c": 6.8}, "electron_mass_within_layers_mₑ": 0.95, "electron_density_of_states_mass_mₑ": 1.7, "effective_density_of_conduction_states_at_300_K_per_cm3": 5.5e+19, "conduction_bottom_at": "zone-boundary point k = (1, 0, −0.5)", "distance_to_the_next_conduction_band_eV": 0.56, "hole_mass_mₑ": 2.7, "hole_masses_by_direction_mₑ": {"at 11° from c": 1.8, "along b": 2.4, "at 11° from the normal to the bc plane": 8.8}, "hole_mass_within_layers_mₑ": 3.6, "hole_density_of_states_mass_mₑ": 5.1, "effective_density_of_valence_states_at_300_K_per_cm3": 2.9e+20, "valence_top_at": "near k = (0, 0.41, 0.5)", "distance_to_the_next_valence_band_eV": 1.94}, "structure": {"cell": {"a": 9.937, "b": 3.839, "c": 7.643, "beta": 113.42}, "sites": [["Sn", "2a", 0, 0, 0], ["Ta", "2a", 0.1856, 0, 0.6486], ["Nb", "2a", 0.8271, 0, 0.4028], ["O", "2a", 0.0358, 0, 0.7371], ["O", "2a", 0.3076, 0, 0.4664], ["O", "2a", 0.3534, 0, 0.8748], ["O", "2a", 0.7009, 0, 0.1607], ["O", "2a", 0.7088, 0, 0.5972], ["O", "2a", 1.0049, 0, 0.3827]], "relaxed_in": "r²SCAN", "starting_structure": "a calculated one, made by putting other elements into a structure from the Materials Project or the Crystallography Open Database and relaxing it with the learned potential PET-OMat"}, "ground_state": {"method": "r²SCAN", "program": "dft", "energy_above_hull_meV_per_atom": 86, "magnetic_order": "none"}, "run_times": {"this_property": ["r²SCAN single point with band energies, 2 runs (9 atoms, 72 k-points): 5 s (bands at 1 k-point) and 19 s (bands at 124 k-points) on 4 vCPUs (AMD EPYC).", "r²SCAN single point with band energies, 4 runs (9 atoms, 72 k-points): from 9 s to 11 s (both of those: bands at 320 k-points) on 16 vCPUs (AMD EPYC), summing to 41 s.", "BoltzTraP2, band interpolation and Boltzmann transport (9 atoms, 2 bands, 632 irreducible k-points): 13 s on 4 vCPUs (Intel Xeon).", "Together these used 13 vCPU-minutes."]}}